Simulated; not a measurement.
{"formula": "TlCaBiI6", "space_group": "P312", "property": "spin–orbit splittings at the band edges", "method": {"name": "r²SCAN with spin–orbit coupling", "program": "dft", "known_error": "In our tests on 11 semiconductors with no atom heavier than tellurium, r²SCAN's split-off energies were typically 5% under the measured ones (in Carrier and Wei, arXiv:cond-mat/0403409), while its gaps are usually too narrow, and its spin splittings have had only one test against measurement (Sakano et al., arXiv:1205.3005)."}, "notes": ["The bands, and so the gap, were made self-consistent with spin–orbit coupling, with no atom moved.", "Coordinates of k are in the reciprocal axes of the conventional cell.", "The remaining notes are on the crystal's structure and ground state.", "Without spin–orbit coupling, the gap in r²SCAN+rVV10 of a compound of Pb, Bi or Po can be far wider than the real one, as it is in PbTe and Bi₂Te₃.", "With spin–orbit coupling a gap in r²SCAN+rVV10 is usually too narrow, so it needn't be nearer the real one than the gap without."], "structure": {"cell": {"a": 7.893, "c": 7.39}, "sites": [["Tl", "1a", 0, 0, 0], ["Ca", "1d", "1/3", "2/3", 0.5], ["Bi", "1f", "2/3", "1/3", 0.5], ["I", "6l", 0.3639, 0.0031, 0.7439]], "relaxed_in": "r²SCAN+rVV10", "starting_structure": "a calculated one from the Alexandria database"}, "values": {"r²SCAN_gap_without_the_coupling_eV": 2.6, "r²SCAN_gap_with_the_coupling_eV": 1.57, "valence_top_at": "near k = (0, 0, 0.17)", "conduction_bottom_at": "near k = (0.08, 0, 0.5)", "valence_spin_splitting_meV": 200, "valence_spin_splitting_coefficient_α_eV_Å": 0.84, "conduction_spin_splitting_meV": 120, "conduction_spin_splitting_coefficient_α_eV_Å": 0.81}, "ground_state": {"method": "r²SCAN+rVV10", "program": "dft", "energy_above_hull_meV_per_atom": 32, "magnetic_order": "none"}, "notes_on_the_results": {"notes": ["Without the coupling, neither edge is a threefold level that lies clear of the other bands, so no split-off energy is given.", "Spins at the valence edge: the band's two branches lie 205 meV apart. The edge lies 0.142 Å⁻¹ from Γ, where time reversal makes them meet, and 82 meV higher than the band there. Near Γ they part by 2αk, with a linear coefficient α of 0.84 eV Å along [0 0 1] and 0.55 across it. The spins point towards the point or away from it, in a radial pattern, one way where k lies along [0 0 1] and the other way where it lies across that. Their component along any one axis makes up at most 53% of their squared length, with each direction of k weighted by its splitting squared. Rashba's pattern makes up 0% of the spins' squared length, with the same weights.", "Spins at the conduction edge: the band's two branches lie 120 meV apart. The edge lies 0.077 Å⁻¹ from A, where time reversal makes them meet, and 33 meV lower than the band there. Near A they part by 2αk, with a linear coefficient α of 0.81 eV Å across [0 0 1] and 0.34 along it. The spins point towards the point or away from it, in a radial pattern. Their component along any one axis makes up at most 56% of their squared length, with each direction of k weighted by its splitting squared. But the spin–orbit field that splits the branches keeps less to one axis than the spins do, since they follow it more fully along some axes than along others. The field's share, which is the largest α² over the sum of α² along α's three principal axes, is 46%, and counts as the overall share. Rashba's pattern makes up 0% of the spins' squared length, with the same weights."]}, "run_times": {"this_property": ["r²SCAN single point, 2 runs (9 atoms): 16 s (3×3×3 k-mesh) and 20 s (5×5×5 k-mesh) on 4 vCPUs (Intel Xeon).", "r²SCAN single point with band energies, 4 runs (9 atoms, 3×3×3 k-mesh): from 20 s (bands at 12 k-points) to 55 s (bands at 42 k-points) on 4 vCPUs (Intel Xeon), summing to 2.5 min.", "r²SCAN+SOC single point with band energies (9 atoms, 3×3×3 k-mesh, with a search for the band edges over many further k-points): 32 s on 16 vCPUs (Intel Xeon).", "Together these used 21 vCPU-minutes."]}}